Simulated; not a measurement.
{"formula": "Cs2PbCdO4", "space_group": "I-4", "property": "band gap", "method": {"name": "HSE06, without phonons or spin–orbit coupling, but for the values that name the coupling", "program": "dft", "known_error": "In our tests on 31 oxides and halides of Zn, Cd, Ga, In, Ge, Sn or Sb, HSE06's gap was nearly always narrower than the measured one, by 0.55 eV on average."}, "notes": ["The change that spin–orbit coupling makes to the gap is from HSE06 made self-consistent with it."], "structure": {"cell": {"a": 6.514, "c": 8.231}, "sites": [["Cs", "2a", 0, 0, 0], ["Cs", "2c", 0, 0.5, 0.25], ["Pb", "2b", 0, 0, 0.5], ["Cd", "2d", 0, 0.5, 0.75], ["O", "8g", 0.1396, 0.2361, 0.6292]], "relaxed_in": "r²SCAN", "starting_structure": "a calculated one from the Alexandria database"}, "values": {"band_gap_eV": 2.33, "gap_type": "direct", "valence_top_at": "Γ", "conduction_bottom_at": "Γ", "least_direct_gap_eV": 2.33, "band_gap_with_spin_orbit_eV": 2.35, "least_direct_gap_with_spin_orbit_eV": 2.35}, "ground_state": {"method": "r²SCAN", "program": "dft", "energy_above_hull_meV_per_atom": 50, "band_gap_eV": 1.46, "band_gap_with_spin_orbit_eV": 1.47, "magnetic_order": "none"}, "run_times": {"this_property": ["HSE06 single point with band energies (8 atoms, 108 k-points, bands at 2 k-points): 28 s on 16 vCPUs (Intel Xeon).", "HSE06 single point (8 atoms, 3×3×3 k-mesh): 6 s on 16 vCPUs (Intel Xeon).", "HSE06+SOC single point (8 atoms, 3×3×3 k-mesh): 30 s on 16 vCPUs (Intel Xeon).", "Together these used 17 vCPU-minutes."]}}